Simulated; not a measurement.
{"formula": "LuNi", "space_group": "Pnma", "property": "relaxed structure and ground state", "method": {"name": "revPBE+D3", "program": "dft", "in_general": "The crystal is relaxed with density functional theory in a plane-wave PAW code, using revPBE+D3, with spin. That is revPBE, a GGA functional, with the D3(BJ) correction for dispersion forces. DFT starts from a learned potential's guess (PET-MAD or PET-OMat) where that lies near the starting structure, and from the starting structure too where the guess goes far. A few collinear magnetic orders are tried wherever a moment survives, and the relaxation keeps the starting symmetry unless such an order lowers it. All this is at 0 K, for perfectly ordered crystals, without zero-point energy, spin–orbit coupling or a Hubbard U."}, "values": {"volume_Å3_per_atom": 17.99, "density_g_per_cm3": 10.78, "formation_energy_eV_per_atom": -0.448, "band_gap_eV": 0.0, "magnetic_order": "none"}, "structure": {"cell": {"a": 6.749, "b": 4.056, "c": 5.257}, "sites": [["Lu", "4c", 0.1785, 0.25, 0.1326], ["Ni", "4c", 0.0379, 0.25, 0.6319]], "relaxed_in": "revPBE+D3", "starting_structure": "a calculated one from the Materials Project", "before_relaxation": {"space_group": "Pnma", "cell": {"a": 6.887, "b": 4.015, "c": 5.297}, "sites": [["Lu", "4c", 0.1798, 0.25, 0.1321], ["Ni", "4c", 0.0355, 0.25, 0.626]]}}, "notes_on_the_results": {"notes": ["Relaxed LuNi: space group Pnma, 8 atoms in the primitive cell, 17.99 Å³ per atom, 10.78 g/cm³", "Neighbours: Lu has 7 Ni (5 at 2.79 and 2 at 2.80 Å) and 8 Lu (2 at 3.44, 4 at 3.46 and 2 at 3.59 Å). Ni has 2 Ni at 2.51 Å (108° apart) and 7 Lu (5 at 2.79 and 2 at 2.80 Å).", "Formation energy: −0.448 eV per atom, from hcp Lu (space group P6_3/mmc) and ferromagnetic fcc Ni (space group Fm-3m).", "Magnetism: no moments. No lower state came from starting with parallel or opposed spins.", "Band gap (revPBE+D3): none, so it is a metal. The density of states at the Fermi level, averaged over about 0.1 eV, is 0.66 per eV per atom."]}, "run_times": {"this_calculation": ["revPBE+D3 single point, 10 runs (8 atoms): from 7 s (72 k-points, spin-polarised) to 33 s (600 k-points) on 4 vCPUs, summing to 2.6 min.", "revPBE+D3 single point, 2 runs (16 atoms, 128 k-points, spin-polarised, light settings): 12 to 14 s each on 16 vCPUs.", "revPBE+D3 relaxation (8 atoms, 280 k-points, 6 steps): 48 s on 4 vCPUs (Intel Xeon).", "revPBE+D3 single point with band energies (8 atoms, 320 k-points, bands at 270 k-points): 25 s on 4 vCPUs (AMD EPYC).", "s-dftd3, D3 dispersion energies at several volumes (8 atoms): 1 s on 4 vCPUs (AMD EPYC).", "Together these used 22 vCPU-minutes."]}}